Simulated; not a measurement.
{"series": "CH3CNCH3* + O* → CH3NCCH2* + OH*, on the clean faces of conductors", "what_changes": "the face", "about": "These values are gathered from the members' own records, and the series may have further members that aren't given here. A pair of members is compared in the methods that have both. The methods disagree on it if two put it in opposite orders, each by more than any stated margin, and it's otherwise too close to tell if one is within that margin. Signs are counted likewise. A percentage is null where the mean size is within the margin. Agreement between methods doesn't show that they're right.", "quantities": [{"quantity": "the reaction's energy, in eV", "methods_and_checks": ["Plane-wave PAW DFT. rev-vdW-DF2 made the structures and vibrations, from starts that learned potentials proposed, and r²SCAN+rVV10, optB88-vdW and RPBE are single points on those structures. optB88-vdW is close kin to rev-vdW-DF2, so their agreement shows little, and RPBE has no dispersion, so it binds large fragments too weakly. A star marks what is adsorbed. Each fragment is alone in its cell on a clean face, where a film that grows is crowded and rough. Energies are electronic, with no zero-point energy unless they say so. Against 9 binding energies of H, O and small molecules on Ru, Rh and Ir, derived from measurements, the mean absolute error was 0.33 eV (29% of the mean size) in rev-vdW-DF2, 0.49 (43%) in r²SCAN+rVV10, 0.33 (29%) in optB88-vdW and 0.29 (25%) in RPBE. In rev-vdW-DF2, all of them were too strong. RPBE's error is mostly that of NH₃ and two alkanes, which it binds too weakly or not at all. In rev-vdW-DF2, 7 differences between them of over 0.2 eV (0.61 on average) were 25% off, and 100% had the right sign. So rev-vdW-DF2 missed our pass mark (0.2 eV and 25%, with differences under 50% off and 85% right in sign). Trends between faces are barely tested. No measured case had a halogen, a precursor or a large ligand, or was on Mo or a compound."], "members": [{"member": "Cu(111)", "rev-vdW-DF2": 0.24, "r²SCAN+rVV10": 0.13, "optB88-vdW": 0.29, "RPBE": 0.47}, {"member": "Ru(10-11)", "rev-vdW-DF2": 0.3, "r²SCAN+rVV10": 0.2, "optB88-vdW": 0.35, "RPBE": 0.47}], "agreement": {"margin": 0.05, "all methods but RPBE": {"on_each_member's_sign": {"agree": 2, "disagree": 0}, "on_each_pair's_order": {"agree": 1, "disagree": 0}}, "all methods": {"on_each_member's_sign": {"agree": 2, "disagree": 0}, "on_each_pair's_order": {"agree": 0, "disagree": 0, "too_close_to_tell": 1}}, "r²SCAN+rVV10 against rev-vdW-DF2": {"on_each_member's_sign": {"agree": 2, "disagree": 0}, "on_each_pair's_order": {"agree": 1, "disagree": 0}, "mean_difference": -0.105, "mean_absolute_difference_as_percent_of_the_mean_size": 38.9, "mean_absolute_difference_in_changes_between_members_as_percent_of_their_mean_size": 16.7}, "optB88-vdW against rev-vdW-DF2": {"on_each_member's_sign": {"agree": 2, "disagree": 0}, "on_each_pair's_order": {"agree": 1, "disagree": 0}, "mean_difference": 0.05, "mean_absolute_difference_as_percent_of_the_mean_size": 18.5, "mean_absolute_difference_in_changes_between_members_as_percent_of_their_mean_size": 0.0}, "RPBE against rev-vdW-DF2": {"on_each_member's_sign": {"agree": 2, "disagree": 0}, "on_each_pair's_order": {"agree": 0, "disagree": 0, "too_close_to_tell": 1}, "mean_difference": 0.2, "mean_absolute_difference_as_percent_of_the_mean_size": 74.1, "mean_absolute_difference_in_changes_between_members_as_percent_of_their_mean_size": 100.0}}}, {"quantity": "the barrier, as the rise from the reactants to the highest of them, the top and the products, in eV", "methods_and_checks": ["Plane-wave PAW DFT. rev-vdW-DF2 made the structures and vibrations, from starts that learned potentials proposed, and r²SCAN+rVV10, optB88-vdW and RPBE are single points on those structures. optB88-vdW is close kin to rev-vdW-DF2, so their agreement shows little, and RPBE has no dispersion, so it binds large fragments too weakly. A star marks what is adsorbed. Each fragment is alone in its cell on a clean face, where a film that grows is crowded and rough. Energies are electronic, with no zero-point energy unless they say so. Against 15 barriers of small molecules on Ru, Rh, Ir and NiAl, derived from measurements (three are those of functionals that match molecular beams, one of them RPBE), the mean absolute error was 0.41 eV (46% of the mean size) in rev-vdW-DF2, 0.50 (55%) in r²SCAN+rVV10, 0.35 (39%) in optB88-vdW and 0.16 (18%) in RPBE. On average rev-vdW-DF2 put the 7 from the gas 0.56 eV (77%) too low, the 5 splittings on the surface 0.29 eV (31%) too low and the 3 recombinations 0.28 eV (22%) too high. In rev-vdW-DF2, 29 differences between them of over 0.2 eV (0.87 on average) were 58% off, and 86% had the right sign. So rev-vdW-DF2 missed our pass mark (0.2 eV and 25%, with differences under 50% off and 85% right in sign). RPBE met it. Trends between faces are barely tested. No measured case had a halogen, a precursor or a large ligand, or was on Mo or a silicide."], "members": [{"member": "Cu(111)", "rev-vdW-DF2": 0.67, "r²SCAN+rVV10": 0.68, "optB88-vdW": 0.72, "RPBE": 0.84}, {"member": "Ru(10-11)", "rev-vdW-DF2": 1.18, "r²SCAN+rVV10": 1.19, "optB88-vdW": 1.22, "RPBE": 1.34}], "agreement": {"margin": 0.05, "all methods but RPBE": {"on_each_member's_sign": {"agree": 2, "disagree": 0}, "on_each_pair's_order": {"agree": 1, "disagree": 0}}, "all methods": {"on_each_member's_sign": {"agree": 2, "disagree": 0}, "on_each_pair's_order": {"agree": 1, "disagree": 0}}, "r²SCAN+rVV10 against rev-vdW-DF2": {"on_each_member's_sign": {"agree": 2, "disagree": 0}, "on_each_pair's_order": {"agree": 1, "disagree": 0}, "mean_difference": 0.01, "mean_absolute_difference_as_percent_of_the_mean_size": 1.1, "mean_absolute_difference_in_changes_between_members_as_percent_of_their_mean_size": 0.0}, "optB88-vdW against rev-vdW-DF2": {"on_each_member's_sign": {"agree": 2, "disagree": 0}, "on_each_pair's_order": {"agree": 1, "disagree": 0}, "mean_difference": 0.045, "mean_absolute_difference_as_percent_of_the_mean_size": 4.9, "mean_absolute_difference_in_changes_between_members_as_percent_of_their_mean_size": 2.0}, "RPBE against rev-vdW-DF2": {"on_each_member's_sign": {"agree": 2, "disagree": 0}, "on_each_pair's_order": {"agree": 1, "disagree": 0}, "mean_difference": 0.165, "mean_absolute_difference_as_percent_of_the_mean_size": 17.8, "mean_absolute_difference_in_changes_between_members_as_percent_of_their_mean_size": 2.0}}}]}